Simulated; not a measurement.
{"series": "NH2* → NH* + H* on Ru(0001)", "what_changes": "the layer that covers the face", "about": "These values are gathered from the members' own records, and the series may have further members that aren't given here. A pair of members is compared in the methods that have both. The methods disagree on it if two put it in opposite orders, each by more than any stated margin, and it's otherwise too close to tell if one is within that margin. Signs are counted likewise. A percentage is null where the mean size is within the margin. Agreement between methods doesn't show that they're right.", "quantities": [{"quantity": "the top above the reactants, in eV", "methods_and_checks": ["Plane-wave PAW DFT. rev-vdW-DF2 made the structures and vibrations, from starts that learned potentials proposed, and r²SCAN+rVV10, optB88-vdW and RPBE are single points on those structures. optB88-vdW is close kin to rev-vdW-DF2, so their agreement shows little. RPBE has no dispersion, so it binds large fragments too weakly, to the slab and to each other. A star marks what is adsorbed. Energies are electronic, with no zero-point energy unless they say so. PET-MAD ran with D3 dispersion. A covered cell keeps its whole layer, and no barrier to getting through that is counted. Against 15 barriers of small molecules on Ru, Rh, Ir and NiAl, derived from measurements (three are those of functionals that match molecular beams, one of them RPBE), the mean absolute error was 0.41 eV (46% of the mean size) in rev-vdW-DF2, 0.50 (55%) in r²SCAN+rVV10, 0.35 (39%) in optB88-vdW and 0.16 (18%) in RPBE. On average rev-vdW-DF2 put the 7 from the gas 0.56 eV (77%) too low, the 5 splittings on the surface 0.29 eV (31%) too low and the 3 recombinations 0.28 eV (22%) too high. In rev-vdW-DF2, 29 differences between them of over 0.2 eV (0.87 on average) were 58% off, and 86% had the right sign. So rev-vdW-DF2 missed our pass mark (0.2 eV and 25%, with differences under 50% off and 85% right in sign). RPBE met it. Trends between faces are barely tested. No measured case had a halogen, a precursor or a large ligand, or was on Mo or a silicide. That check is of clean faces. Among spectators only two values were checked, water's binding among O on Ru and CO's barrier to burning among O on Rh (with 0.44 of a layer, against the measured 0.5), and the mean absolute error was 0.18 eV (20% of the mean size) in rev-vdW-DF2, 0.33 (37%) in r²SCAN+rVV10, 0.18 (21%) in optB88-vdW and 0.27 (30%) in RPBE. These are too few for a pass."], "members": [{"member": "none", "rev-vdW-DF2": 0.69, "r²SCAN+rVV10": 0.69, "optB88-vdW": 0.75, "RPBE": 0.79}, {"member": "NH*, 6 in the cell, or 5.9 a nm²", "note": "Its own record lists doubts.", "rev-vdW-DF2": 0.94, "r²SCAN+rVV10": 1.01, "optB88-vdW": 1.01, "RPBE": 1.03}, {"member": "NH*, 10 in the cell, or 9.8 a nm²", "note": "Its own record lists doubts. ", "rev-vdW-DF2": 1.12, "r²SCAN+rVV10": 1.15, "optB88-vdW": 1.24, "RPBE": 1.3}], "agreement": {"margin": 0.05, "all methods but RPBE": {"on_each_member's_sign": {"agree": 3, "disagree": 0}, "on_each_pair's_order": {"agree": 3, "disagree": 0}}, "all methods": {"on_each_member's_sign": {"agree": 3, "disagree": 0}, "on_each_pair's_order": {"agree": 3, "disagree": 0}}, "r²SCAN+rVV10 against rev-vdW-DF2": {"on_each_member's_sign": {"agree": 3, "disagree": 0}, "on_each_pair's_order": {"agree": 3, "disagree": 0}, "mean_difference": 0.0333, "mean_absolute_difference_as_percent_of_the_mean_size": 3.6, "mean_absolute_difference_in_changes_between_members_as_percent_of_their_mean_size": 16.3}, "optB88-vdW against rev-vdW-DF2": {"on_each_member's_sign": {"agree": 3, "disagree": 0}, "on_each_pair's_order": {"agree": 3, "disagree": 0}, "mean_difference": 0.0833, "mean_absolute_difference_as_percent_of_the_mean_size": 9.1, "mean_absolute_difference_in_changes_between_members_as_percent_of_their_mean_size": 14.0}, "RPBE against rev-vdW-DF2": {"on_each_member's_sign": {"agree": 3, "disagree": 0}, "on_each_pair's_order": {"agree": 3, "disagree": 0}, "mean_difference": 0.123, "mean_absolute_difference_as_percent_of_the_mean_size": 13.5, "mean_absolute_difference_in_changes_between_members_as_percent_of_their_mean_size": 20.9}}}]}